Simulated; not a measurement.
{"formula": "Cs2RbMn2Br7", "space_group": "I4/mmm", "property": "orbital make-up of the electronic states", "method": {"name": "r²SCAN+U+rVV10 (U = 1.7 eV on Mn), with Löwdin's projections of the states", "program": "our DFT code", "known_error": "In our tests on eleven compounds of Cr to Ni, VASP's U, which acts on other orbitals than our DFT code's, gave the d states 1 to 9 points more of the valence edge, in one made the lowest empty state another band's, and moved the d states' centre up by up to 0.4 eV and the anion's p down by up to 0.6 in the five where those were compared, while another choice of orbitals often changes a share by 10 to 60% of itself."}, "notes": ["Our DFT code projects the states on free atoms' orbitals, made orthogonal by Löwdin's method, and our own script averages over energy, so counts and shares are approximate.", "A shell's centre is the mean energy of the middle 80% of its filled states, over all its element's atoms, and its marks are the means around their 10% and 90% points. Its count includes its share of the bonds, so a formally empty shell has one too.", "Energies are from the valence-band top, and states are counted down to −12 eV, or −17 for Cs 5p, Rb 4p and Br 4p. A shell may have gaps between its marks, so its centre is a mean and needn't be a level. Weight in a distant band can pull a mark far out, and the centre too.", "The U lowers the filled states of the shell that it acts on and raises the empty ones, so these figures depend on its size.", "The shares of the highest filled and the lowest empty state are means over any states that are degenerate with them. Those within 0.3 eV can differ, since a flatter band nearby can outweigh that state.", "The empty d shell of Cs isn't projected on, so the other atoms' shares take in part of that weight.", "These states are calculated without spin–orbit coupling, which would split Br 4p, Cs 5p and Rb 4p.", "The remaining notes are on the crystal's structure and ground state.", "In our tests on five chlorides and bromides, the gap in r²SCAN with a U was up to 1.5 eV too narrow.", "r²SCAN+U+rVV10 can choose the wrong magnetic order, or give one to a crystal that really has none."], "caution": "Some of these results are doubtful; see the notes after them.", "structure": {"cell": {"a": 5.361, "c": 28.07}, "sites": [["Cs", "4e", 0, 0, 0.1809], ["Rb", "2a", 0, 0, 0], ["Mn", "4e", 0, 0, 0.4033], ["Br", "2b", 0, 0, 0.5], ["Br", "4e", 0, 0, 0.3089], ["Br", "8g", 0, 0.5, 0.0916]], "relaxed_in": "r²SCAN+U+rVV10 (U = 1.7 eV on Mn)", "starting_structure": "a calculated one from the Alexandria database"}, "values": {"filled_shells": {"Cs 5p": {"electrons_per_atom": 6.0, "centre_eV": -6.81, "lower_mark_eV": -6.9, "upper_mark_eV": -6.7}, "Rb 4p": {"electrons_per_atom": 6.0, "centre_eV": -9.33, "lower_mark_eV": -9.4, "upper_mark_eV": -9.3}, "Mn 3d": {"electrons_per_atom": 5.2, "centre_eV": -2.98, "lower_mark_eV": -3.8, "upper_mark_eV": -0.8}, "Br 4p": {"electrons_per_atom": 5.7, "centre_eV": -1.42, "lower_mark_eV": -3.3, "upper_mark_eV": -0.4}}, "shares_within_0.3_eV_of_the_valence_band_top_percent": {"Br 4p": 85, "Mn 3d": 13, "the rest": 2}, "shares_within_0.3_eV_of_the_conduction_band_bottom_percent": {"Mn 3d": 40, "Br 4p": 6, "the rest": 54}, "shares_of_the_highest_filled_state_percent": {"Br 4p": 78, "Mn 3d": 20, "the rest": 2}, "shares_of_the_lowest_empty_state_percent": {"Br 4p": 6, "Mn 3d": 3, "the rest": 92}}, "ground_state": {"method": "r²SCAN+U+rVV10", "program": "our DFT code", "energy_above_hull_meV_per_atom": 24, "magnetic_order": "antiferromagnetic"}, "notes_on_the_results": {"notes": ["The highest energy at which Cs 5p holds most of the states is −6.71 eV, and the next band begins 2.10 eV above that. The highest energy at which Rb 4p holds most of the states is −9.31 eV, and the next band begins 2.35 eV above that.", "The rest of the states lies in shells that aren't named, such as most elements' outer s, or in no orbital, as between the atoms. At the conduction-band bottom it is so large that the named shells are a poor description. Most metals' empty p shells aren't projected on, so their neighbours' counts and shares take in part of that weight."]}, "run_times": {"this_property": ["Our DFT code, r²SCAN+U+rVV10 single point with density of states (24 atoms, 4×4×4 k-mesh, 8×8×8 k-mesh for the density of states, spin-polarised): 7.9 min on 16 vCPUs (Intel Xeon)."]}}